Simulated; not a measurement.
{"material": "amorphous Be₀.₇In₀.₃O₁.₁₅ on Si", "family": "amorphous insulators on silicon, germanium and other cubic channels", "design": {"channel": "Si", "host": "Be", "guest": "In", "share": 0.3, "nitrogen": 0}, "what": "one cell of amorphous Be₀.₇In₀.₃O₁.₁₅", "formula": "Be46In20O76", "method": "Quenched from the melt with the learned potential PET-MAD, which also gave the vibrations, and relaxed with its cell in r²SCAN (our DFT code). The gap with vibrations is from one snapshot, so its difference from the gap at rest is noisy. A gap is at Γ. It passes over one filled level for every 20 anions, and up to as many empty ones that are spread over fewer than ten atoms. The optical permittivity is from r²SCAN in VASP.", "check_against_measurements": {"summary": "This method failed its check, against internal photoemission from one group on 12 channels and photoemission from seven groups on silicon. Between channels, a change in the insulator's conduction edge over the channel's valence edge was 0.68 eV off (root mean square), where 0.5 was allowed and predicting no change gives 0.70. A change of insulator was 0.69 eV off for electrons, against 0.64, and 0.87 for holes, against 0.92. Without silica, both were about twice as far off as predicting no change. Against internal photoemission, the conduction edges of insulators other than silica lay 0.5 eV too low on silicon, on average, and 0.5 eV too high on germanium. Barriers for holes were 0.7 eV too high on average, and Al₂O₃'s and HfO₂'s on silicon 0.9 to 2.3 eV too high. Nine of the alloy channels weren't compared, SiGe among them. The channel's gap, which the barrier for electrons subtracts, is unchecked, as are the density, the permittivity and the bonds.", "properties": {}}, "caveats": ["By our own rule, a cell is partly crystallised if its cations' strongest Bragg peak is over half a perfect crystal's. Glassy ones have 0.15 to 0.4 of it, and some lie between.", "The hybrid's gaps of these glasses can miss those of real films by about 2 eV either way. Silica's is 9.9 eV against a measured 8.9 (Afanas'ev and Stesmans, 2000)."], "quench_ps": 15.0, "partly_crystallised": false, "density_g_cm3": 4.46, "optical_permittivity_zz": 3.351, "gap_ev": {"r2scan": 2.714, "hse06": 3.767, "dielectric_dependent_pbe0": 4.972, "dielectric_dependent_pbe0_with_vibrations": 4.863}, "cations": {"Be": {"anions_around": 3.609, "median_bond_angstrom": 1.603}, "In": {"anions_around": 5.2, "median_bond_angstrom": 2.142}}, "largest_force_left_ev_angstrom": 0.051, "structure_from_learned_potential": {"lattice_angstrom": [[11.354, 0.0, 0.0], [0.0, 11.354, 0.0], [0.0, 0.0, 11.354]], "sites_fractional": [["In", 0.0011, 0.2482, 0.7842], ["O", 0.7501, 0.5261, 0.1517], ["O", 0.0078, 0.5789, 0.3974], ["Be", 0.9717, 0.5049, 0.7842], ["O", 0.8264, 0.9629, 0.944], ["In", 0.9196, 0.4867, 0.0114], ["Be", 0.9822, 0.5109, 0.2795], ["O", 0.2862, 0.8766, 0.0747], ["O", 0.9198, 0.3915, 0.3036], ["Be", 0.0944, 0.92, 0.7822], ["O", 0.9697, 0.975, 0.7522], ["O", 0.3667, 0.8556, 0.858], ["O", 0.2003, 0.4347, 0.4989], ["Be", 0.2812, 0.9676, 0.8384], ["O", 0.0038, 0.1797, 0.2198], ["O", 0.8625, 0.3195, 0.6315], ["Be", 0.4138, 0.5414, 0.2759], ["In", 0.9202, 0.6671, 0.5834], ["Be", 0.6679, 0.5765, 0.2589], ["Be", 0.5767, 0.2137, 0.5597], ["O", 0.8063, 0.8381, 0.1326], ["O", 0.3767, 0.86, 0.2797], ["Be", 0.1506, 0.8715, 0.0169], ["Be", 0.4889, 0.4495, 0.531], ["O", 0.2887, 0.5931, 0.3266], ["O", 0.3019, 0.8949, 0.5139], ["O", 0.2085, 0.1326, 0.0548], ["O", 0.8255, 0.3271, 0.0345], ["Be", 0.3453, 0.4429, 0.7511], ["Be", 0.2759, 0.4563, 0.3728], ["O", 0.7054, 0.6865, 0.3579], ["In", 0.5818, 0.7205, 0.9026], ["Be", 0.6834, 0.5693, 0.455], ["In", 0.182, 0.2143, 0.2101], ["Be", 0.3253, 0.7711, 0.9648], ["Be", 0.4895, 0.3265, 0.7367], ["O", 0.4332, 0.6967, 0.0079], ["O", 0.2202, 0.3896, 0.2524], ["O", 0.8974, 0.0937, 0.5605], ["Be", 0.8942, 0.9816, 0.6419], ["O", 0.6275, 0.9012, 0.2375], ["O", 0.5012, 0.1049, 0.4908], ["Be", 0.3022, 0.3994, 0.1293], ["O", 0.8333, 0.16, 0.7878], ["O", 0.1857, 0.7163, 0.9765], ["Be", 0.5588, 0.374, 0.3763], ["Be", 0.8157, 0.1879, 0.6446], ["Be", 0.5043, 0.0867, 0.796], ["O", 0.4508, 0.7546, 0.6601], ["O", 0.2156, 0.4168, 0.0077], ["O", 0.415, 0.3772, 0.8525], ["O", 0.8218, 0.706, 0.7312], ["O", 0.4709, 0.0855, 0.199], ["In", 0.7067, 0.2337, 0.9109], ["O", 0.2046, 0.9819, 0.714], ["Be", 0.044, 0.8427, 0.215], ["Be", 0.1977, 0.1272, 0.7079], ["O", 0.3639, 0.5212, 0.1402], ["O", 0.1597, 0.7703, 0.2409], ["O", 0.0483, 0.7941, 0.5363], ["In", 0.5296, 0.7688, 0.3178], ["O", 0.4212, 0.4171, 0.6454], ["In", 0.6503, 0.0928, 0.271], ["In", 0.7194, 0.4432, 0.6673], ["In", 0.8969, 0.1477, 0.0843], ["In", 0.3188, 0.2471, 0.9478], ["Be", 0.1331, 0.0956, 0.9442], ["Be", 0.7941, 0.1187, 0.4629], ["O", 0.6534, 0.8567, 0.8009], ["O", 0.6176, 0.0805, 0.8753], ["O", 0.1836, 0.1865, 0.8349], ["Be", 0.4678, 0.2252, 0.1965], ["In", 0.3826, 0.0115, 0.3812], ["Be", 0.8319, 0.6287, 0.844], ["Be", 0.4449, 0.8604, 0.746], ["Be", 0.4141, 0.8275, 0.5513], ["O", 0.5744, 0.2743, 0.2714], ["Be", 0.4288, 0.1032, 0.6168], ["In", 0.1626, 0.6818, 0.416], ["O", 0.7903, 0.8963, 0.6178], ["O", 0.3875, 0.0769, 0.8881], ["O", 0.5653, 0.5084, 0.0034], ["Be", 0.6791, 0.8768, 0.1161], ["O", 0.9937, 0.1225, 0.9363], ["O", 0.429, 0.4417, 0.3832], ["O", 0.9814, 0.6196, 0.8871], ["O", 0.3838, 0.2881, 0.1168], ["O", 0.0308, 0.4051, 0.8685], ["O", 0.5474, 0.5813, 0.7831], ["Be", 0.4698, 0.5832, 0.0779], ["O", 0.747, 0.6462, 0.9545], ["O", 0.5981, 0.894, 0.0111], ["In", 0.7975, 0.8445, 0.3185], ["O", 0.025, 0.8777, 0.0845], ["Be", 0.2201, 0.9893, 0.5739], ["Be", 0.0271, 0.1307, 0.5296], ["O", 0.5719, 0.5706, 0.5487], ["Be", 0.5168, 0.6339, 0.6599], ["Be", 0.5379, 0.4675, 0.8718], ["O", 0.7189, 0.1415, 0.1066], ["O", 0.5825, 0.3419, 0.5147], ["Be", 0.9446, 0.2461, 0.3263], ["O", 0.8015, 0.5383, 0.5286], ["O", 0.6606, 0.4719, 0.3508], ["O", 0.2778, 0.1574, 0.3522], ["O", 0.0219, 0.5206, 0.6502], ["O", 0.4987, 0.1962, 0.6964], ["Be", 0.6879, 0.5541, 0.035], ["Be", 0.6803, 0.9563, 0.9051], ["O", 0.4792, 0.9846, 0.6917], ["Be", 0.8918, 0.8854, 0.0409], ["O", 0.8337, 0.4919, 0.807], ["O", 0.0938, 0.194, 0.6383], ["O", 0.7386, 0.9992, 0.4076], ["O", 0.7002, 0.1528, 0.5748], ["Be", 0.1714, 0.5194, 0.6295], ["O", 0.6207, 0.3614, 0.8033], ["O", 0.1026, 0.7783, 0.766], ["O", 0.156, 0.958, 0.9105], ["Be", 0.7585, 0.821, 0.7253], ["Be", 0.2753, 0.834, 0.202], ["In", 0.4375, 0.985, 0.0439], ["O", 0.8063, 0.2034, 0.3472], ["O", 0.0174, 0.5502, 0.1533], ["Be", 0.9035, 0.0398, 0.8548], ["O", 0.2101, 0.6491, 0.5906], ["O", 0.5312, 0.6146, 0.223], ["Be", 0.0913, 0.7003, 0.8748], ["O", 0.0309, 0.2442, 0.4373], ["In", 0.9603, 0.4118, 0.4985], ["In", 0.749, 0.3522, 0.2299], ["In", 0.2176, 0.256, 0.4968], ["In", 0.6301, 0.9736, 0.5676], ["In", 0.1923, 0.5943, 0.1268], ["Be", 0.1655, 0.4364, 0.8822], ["O", 0.9772, 0.8757, 0.3312], ["O", 0.5213, 0.8592, 0.4721], ["O", 0.2183, 0.4771, 0.7614], ["O", 0.1031, 0.0147, 0.4952], ["Be", 0.142, 0.7515, 0.643], ["O", 0.2955, 0.1258, 0.599], ["Be", 0.0395, 0.9065, 0.4512]]}, "structure_after_r2scan": {"lattice_angstrom": [[11.452, -0.109, -0.073], [-0.109, 11.34, -0.107], [-0.073, -0.107, 11.261]], "sites_fractional": [["In", 0.0043, 0.2549, 0.7811], ["O", 0.7455, 0.5155, 0.1471], ["O", 0.0154, 0.5696, 0.3923], ["Be", 0.9717, 0.5075, 0.783], ["O", 0.8305, 0.9838, 0.9573], ["In", 0.908, 0.4894, 0.0058], ["Be", 0.9834, 0.5026, 0.274], ["O", 0.2725, 0.8766, 0.0739], ["O", 0.9176, 0.3845, 0.2972], ["Be", 0.0912, 0.9215, 0.7823], ["O", 0.966, 0.9725, 0.7548], ["O", 0.3571, 0.8528, 0.8558], ["O", 0.2053, 0.4364, 0.5037], ["Be", 0.2789, 0.9693, 0.84], ["O", 0.9956, 0.1732, 0.2159], ["O", 0.8658, 0.3183, 0.6267], ["Be", 0.4176, 0.5429, 0.2826], ["In", 0.9229, 0.6681, 0.5867], ["Be", 0.6681, 0.5699, 0.2577], ["Be", 0.58, 0.2097, 0.5618], ["O", 0.8068, 0.8411, 0.1317], ["O", 0.3784, 0.8595, 0.2691], ["Be", 0.1472, 0.9118, 0.0296], ["Be", 0.4917, 0.4469, 0.5329], ["O", 0.3158, 0.6007, 0.3571], ["O", 0.3005, 0.895, 0.5078], ["O", 0.2065, 0.1369, 0.059], ["O", 0.8273, 0.3238, 0.0099], ["Be", 0.3451, 0.4381, 0.7488], ["Be", 0.2874, 0.4611, 0.3866], ["O", 0.7052, 0.6842, 0.3579], ["In", 0.582, 0.7266, 0.9037], ["Be", 0.6877, 0.5705, 0.4534], ["In", 0.1705, 0.2206, 0.2149], ["Be", 0.3191, 0.7607, 0.9579], ["Be", 0.489, 0.3265, 0.7341], ["O", 0.4352, 0.7093, 0.0159], ["O", 0.2241, 0.395, 0.2575], ["O", 0.9, 0.0913, 0.5594], ["Be", 0.8933, 0.9813, 0.6412], ["O", 0.6269, 0.8968, 0.2363], ["O", 0.5008, 0.1015, 0.4923], ["Be", 0.3073, 0.4013, 0.1382], ["O", 0.8373, 0.1595, 0.7821], ["O", 0.1974, 0.6862, 0.9597], ["Be", 0.5617, 0.3702, 0.3804], ["Be", 0.8206, 0.1861, 0.6416], ["Be", 0.5032, 0.0854, 0.8005], ["O", 0.4455, 0.7538, 0.6539], ["O", 0.219, 0.411, 0.0085], ["O", 0.4153, 0.3754, 0.8509], ["O", 0.8202, 0.7058, 0.7301], ["O", 0.4674, 0.0825, 0.2011], ["In", 0.708, 0.2456, 0.8871], ["O", 0.203, 0.9818, 0.7126], ["Be", 0.0448, 0.8336, 0.2161], ["Be", 0.1999, 0.1285, 0.7078], ["O", 0.3575, 0.531, 0.1466], ["O", 0.1587, 0.7582, 0.2386], ["O", 0.0507, 0.792, 0.5363], ["In", 0.5268, 0.766, 0.3151], ["O", 0.4188, 0.411, 0.6418], ["In", 0.6466, 0.0896, 0.2777], ["In", 0.7211, 0.4395, 0.6539], ["In", 0.889, 0.1518, 0.0733], ["In", 0.3262, 0.2466, 0.9538], ["Be", 0.1341, 0.109, 0.9411], ["Be", 0.7952, 0.1135, 0.4645], ["O", 0.6658, 0.8617, 0.8062], ["O", 0.6202, 0.0876, 0.8764], ["O", 0.1907, 0.1923, 0.8345], ["Be", 0.465, 0.223, 0.2041], ["In", 0.3786, 0.0132, 0.3751], ["Be", 0.83, 0.6282, 0.8416], ["Be", 0.4286, 0.8579, 0.7409], ["Be", 0.4101, 0.8245, 0.5432], ["O", 0.5705, 0.2664, 0.2838], ["Be", 0.4287, 0.1009, 0.6178], ["In", 0.1672, 0.675, 0.4156], ["O", 0.7904, 0.8938, 0.615], ["O", 0.3894, 0.0735, 0.8945], ["O", 0.5553, 0.5135, 0.0035], ["Be", 0.6799, 0.8766, 0.1159], ["O", 0.9985, 0.1347, 0.931], ["O", 0.435, 0.4352, 0.3884], ["O", 0.9752, 0.6249, 0.8876], ["O", 0.3914, 0.2947, 0.1223], ["O", 0.033, 0.4125, 0.8683], ["O", 0.5291, 0.5892, 0.7873], ["Be", 0.466, 0.59, 0.0826], ["O", 0.7422, 0.6402, 0.9518], ["O", 0.6005, 0.9024, 0.011], ["In", 0.7971, 0.842, 0.3206], ["O", 0.0269, 0.8855, 0.0893], ["Be", 0.2202, 0.9889, 0.5709], ["Be", 0.0292, 0.1295, 0.526], ["O", 0.5791, 0.5677, 0.5553], ["Be", 0.5133, 0.6353, 0.6595], ["Be", 0.5298, 0.4742, 0.87], ["O", 0.7196, 0.1676, 0.1291], ["O", 0.59, 0.3406, 0.522], ["Be", 0.9406, 0.2397, 0.3258], ["O", 0.8076, 0.5388, 0.5216], ["O", 0.6621, 0.4678, 0.3509], ["O", 0.2774, 0.1602, 0.3498], ["O", 0.0235, 0.5224, 0.6507], ["O", 0.5005, 0.1941, 0.6996], ["Be", 0.6805, 0.5511, 0.0334], ["Be", 0.6812, 0.966, 0.9078], ["O", 0.4759, 0.9818, 0.6949], ["Be", 0.8941, 0.8952, 0.0471], ["O", 0.8339, 0.4911, 0.7995], ["O", 0.0964, 0.1935, 0.6378], ["O", 0.7362, 0.9948, 0.4098], ["O", 0.7012, 0.1481, 0.579], ["Be", 0.1736, 0.5206, 0.632], ["O", 0.6174, 0.3733, 0.7941], ["O", 0.0985, 0.7804, 0.768], ["O", 0.1533, 0.9688, 0.9096], ["Be", 0.7632, 0.8222, 0.7257], ["Be", 0.272, 0.8243, 0.1988], ["In", 0.4335, 0.9736, 0.0494], ["O", 0.8079, 0.2015, 0.3594], ["O", 0.0137, 0.5433, 0.1476], ["Be", 0.907, 0.048, 0.854], ["O", 0.2092, 0.6512, 0.5955], ["O", 0.5346, 0.6095, 0.2227], ["Be", 0.0909, 0.698, 0.8741], ["O", 0.035, 0.243, 0.4338], ["In", 0.9623, 0.4111, 0.4943], ["In", 0.7447, 0.3411, 0.2297], ["In", 0.2209, 0.2577, 0.4982], ["In", 0.6285, 0.9689, 0.5718], ["In", 0.1848, 0.581, 0.1086], ["Be", 0.1689, 0.4348, 0.8815], ["O", 0.9776, 0.8665, 0.3309], ["O", 0.5186, 0.8571, 0.47], ["O", 0.2207, 0.4729, 0.7602], ["O", 0.1037, 0.0134, 0.4923], ["Be", 0.1414, 0.7527, 0.6452], ["O", 0.2967, 0.1256, 0.5994], ["Be", 0.0417, 0.901, 0.4505]]}, "run_times": ["r²SCAN and HSE06 on the channel's crystal in our DFT code (8 atoms): 26 s on 16 vCPUs (Intel Xeon).", "melt, quench and vibrations of the glass with PET-MAD, 6 runs (142 atoms): 2,126 to 3,503 s each on 4 vCPUs (AMD EPYC, Intel Xeon).", "r²SCAN relaxation of the glass in our DFT code, 6 runs (142 atoms): 213 to 849 s each on 16 vCPUs (AMD EPYC).", "levels of the glass in our DFT code, once with HSE06 and twice with dielectric-dependent PBE0, 6 runs (142 atoms): 196 to 513 s each on 16 vCPUs (AMD EPYC).", "melt and quench of the insulator on the channel with PET-MAD, 10 runs (261 atoms): 742 to 6,594 s each on 16 vCPUs (AMD EPYC, Intel Xeon).", "r²SCAN relaxation of the stack in our DFT code, 10 runs (261 atoms): 170 to 420 s each on 16 vCPUs (AMD EPYC, Intel Xeon)."]}